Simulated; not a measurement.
{"formula": "Li2HfO3", "space_group": "C2/c", "property": "doping limits", "method": {"name": "r²SCAN supercells of the charged native defects, at one k-point, corrected for their size, and set against HSE06's band edges", "program": "VASP 6.6.1, with our DFT code for the band edges and the permittivity, and pydefect 0.10.1 for the correction", "known_error": "Where two crystals' limits differed by 0.75 eV or more, the one with the lower value had reached the higher measured carrier density in 26 of 26 p-type pairs, mostly against three oxides, and 36 of 47 n-type ones, and in wide gaps the limits can be too hopeful by 0.7 eV or more."}, "notes": ["The limits are from vacancies of Li, Hf and O; interstitial Li, Hf and O; the antisites O on Li, O on Hf, Li on O, Hf on O, Hf on Li and Li on Hf. Net charges are in brackets, with any spin. With its electrons paired, each is taken at its usual charges, or, if it has none, at growing charges of both signs, up to one that is too great for it, and beyond 4 only as far as its ions' full charges lead. Unpaired electrons are tried where one of those states has a level for them. A listed state needn't be the defect's stable one anywhere in the gap, and at a high charge may include carriers that the host traps beside it. The supercell has 96 atoms, and its images lie 10.7 Å apart. There, at one mean-value k-point, away from Γ, VASP relaxed 95 defect structures with PBEsol, and then, with r²SCAN, each defect's best at each charge that it held. A relaxation stops, often at its first step in the second functional, once it is predicted to gain under 4 meV more in the first or 8 meV in the second, and that gain is counted. One that runs out of steps may have up to 50 meV left. The size correction (after Kumagai and Oba) uses a static permittivity of 19 to 47 by axis.", "A limit is the Fermi level at which the first of these native defects costs nothing, and says nothing of whether a dopant dissolves or is shallow.", "The remaining notes are on the crystal's structure and ground state.", "The gap in r²SCAN is typically 20 to 30% too narrow, by our tests."], "values": {"host_band_gap_eV": 6.02, "p_type_limit_above_valence_band_eV": 1.68, "n_type_limit_below_conduction_band_eV": 0.59, "growth_for_these_limits": "the best for each doping"}, "structure": {"cell": {"a": 5.363, "b": 8.967, "c": 5.359, "beta": 112.29}, "sites": [["Li", "4e", 0, 0.2407, 0.25], ["Li", "4e", 0, 0.9249, 0.25], ["Hf", "4e", 0, 0.5913, 0.25], ["O", "4c", 0.25, 0.25, 0], ["O", "8f", 0.2298, 0.4243, 0.5135]], "relaxed_in": "r²SCAN", "starting_structure": "a calculated one from the Materials Cloud three-dimensional crystals database, as copied in the data set Massive Atomic Diversity"}, "ground_state": {"method": "r²SCAN", "program": "our DFT code", "energy_above_hull_meV_per_atom": 0, "magnetic_order": "none"}, "notes_on_the_results": {"notes": ["Aligned by the mean electrostatic potential, HSE06's valence-band top lies 0.75 eV below r²SCAN's, and its conduction-band bottom 0.30 eV above r²SCAN's, whose gap is 4.97 eV with the supercell's settings. These values leave out spin–orbit coupling, which narrows the ground state's gap by 0.02 eV. HSE06 can make a gap this wide too narrow, and both limits too hopeful. In our tests the limits were up to 0.7 eV too hopeful in main-group oxides and nitrides, and the gaps fell shortest in salts, while those of titanates and a tantalate were about right. The chemical potentials are bounded by the crystal's competing phases, calculated in our DFT code with r²SCAN at 0 K, and by O₂ at 1000 K and 1 bar, with free energies from CODATA and the NIST-JANAF tables. Any lower form of its own formula is ignored.", "p-type limit: 1.68 eV, counted from the valence-band top into the gap. With the Fermi level there, Hf on Li (3+) costs nothing. This is in the growth that favours p-type doping most, with chemical potentials, counted from the elements at 0 K, of −2.56 eV for Li, −9.62 eV for Hf and −1.10 eV for O, in equilibrium with O₂ gas at 1000 K and 1 bar and solid Li₆Hf₂O₇ from the Materials Project.", "In that growth, with the Fermi level at the valence-band top, the formation energies, in the order in which the donors would pin it, are −5.05 eV for Hf on Li (3+), −5.11 eV for interstitial Hf (4+), −1.13 eV for interstitial Li (+), −2.13 eV for the O vacancy (2+), −2.35 eV for Li on O (3+), −3.74 eV for Hf on O (6+), −1.55 eV for Hf on O (5+, spin 1/2), −0.38 eV for interstitial Hf (3+, spin 1/2), −0.07 eV for Hf on Li (2+, spin 1/2), 0.92 eV for Li on O (2+, spin 1/2), 1.87 eV for O on Li (3+), 2.04 eV for O on Li (2+, spin 1/2), 1.57 eV for the O vacancy (+, spin 1/2), 5.06 eV for Hf on O (3+, spin 1/2), 3.06 eV for O on Li (+), 9.81 eV for Hf on O (2+, spin 1), 4.96 eV for Li on O (+), 7.11 eV for O on Hf (+, spin 1/2) and 15.03 eV for Hf on O (+, spin 1/2). For Hf on O (4+) there is only a rough estimate from PBEsol, by which it would pin the Fermi level later. Hf on Li (3+) has 6 O at 2.05 to 2.09 Å, where Li had 6 O at 2.12 to 2.23 Å.", "n-type limit: 0.59 eV, counted from the conduction-band bottom into the gap. With the Fermi level there, the Li vacancy (−) and Li on Hf (3−) cost nothing. This is in the growth that favours n-type doping most, with chemical potentials, counted from the elements at 0 K, of −0.47 eV for Li, −0.06 eV for Hf and −5.68 eV for O, in equilibrium with solid Hf₆O (structure by analogy). The limit depends on how stable solid Hf₆O really is, for which only a predicted structure was used.", "In that growth, with the Fermi level at the conduction-band bottom, the formation energies, in the order in which the acceptors would pin it, are −0.59 eV for the Li vacancy (−), −1.77 eV for Li on Hf (3−), −1.11 eV for the Hf vacancy (4−), 1.16 eV for O on Hf (6−), 0.78 eV for O on Li (3−), 1.43 eV for interstitial O (2−), 3.61 eV for O on Hf (5−, spin 1/2), 3.23 eV for the Hf vacancy (3−, spin 1/2), 2.84 eV for Li on Hf (2−, spin 1/2), 4.27 eV for Li on O (3−), 5.79 eV for O on Hf (4−), 5.95 eV for Hf on O (4−), 3.47 eV for Li on O (2−, spin 1/2), 3.63 eV for O on Li (2−, spin 1/2), 5.61 eV for Hf on O (3−, spin 1/2), 5.54 eV for Hf on O (2−), 9.41 eV for O on Hf (3−, spin 1/2), 3.45 eV for Li on O (−, spin 1), 4.29 eV for interstitial O (−, spin 1/2), 5.75 eV for Hf on O (−, spin 1/2), 6.35 eV for O on Li (−), 13.77 eV for O on Hf (2−) and 17.43 eV for O on Hf (−, spin 1/2). Where a defect costs more at a greater charge, by these energies it never takes that charge with the Fermi level in the gap. Around the Li vacancy (−), its 6 nearest O (at first 2.03 to 2.38 Å away) move about 0.1 Å outwards.", "O on Hf (2+) is left out, since it doesn't hold that charge here, and takes electrons from the valence band or from distant atoms. Whether a defect holds a charge was tested only in PBEsol or r²SCAN, so a state that is left out might be held with the Fermi level between r²SCAN's band edge and HSE06's. One of the runs for Hf on O (6+) gave no usable energy, so a cheaper form may have been missed."]}, "run_times": {"this_property": ["Our DFT code, r²SCAN single point (12 atoms, 84 k-points): 6 s on 4 vCPUs (Intel Xeon 6975P-C).", "Our DFT code, HSE06 single point with band energies (12 atoms, 60 k-points, bands at 3 k-points): 42 s on 16 vCPUs (Intel Xeon).", "Our DFT code, r²SCAN single point with band energies (12 atoms, 180 k-points, bands at 4 k-points): 26 s on 4 vCPUs (Intel Xeon 6975P-C).", "Our DFT code, r²SCAN DFPT Γ-point phonons, permittivity and Born charges with their ground state (12 atoms, 84 k-points, further k-points of its own for the field's response): 33 s on 4 vCPUs (AMD EPYC 9R45).", "pydefect, finite-size charge corrections, 140 runs: 2 to 10 s each on 4 vCPUs (AMD EPYC), summing to 7.5 min.", "Its runs, timed or not, include those on the perfect crystal, and any on an element, but not those behind its hull of competing phases."]}}